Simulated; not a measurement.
{"formula": "C28H20Fe2N4O20Sr", "space_group": "P-1", "property": "orbital make-up of the electronic states", "method": {"name": "r²SCAN+rVV10, with Löwdin's projections of the states", "program": "our DFT code", "known_error": "In our tests on 61 crystals, our DFT code and VASP agreed within 0.05 eV on a centre and 1 point on a share nine times in ten, but another choice of orbitals often changes a share by 10 to 60% of itself, and typically moves a centre by 0.1 eV, or by 0.3 for an early metal's d and 0.7 for a metal's p."}, "notes": ["Our DFT code projects the states on free atoms' orbitals, made orthogonal by Löwdin's method, and our own script averages over energy, so counts and shares are approximate.", "The remaining notes are on the crystal's structure and ground state.", "Without a U, the gap in r²SCAN+rVV10 of a compound with moments on an open d shell can be several times too narrow.", "r²SCAN+rVV10 can choose the wrong magnetic order, or give one to a crystal that really has none."], "structure": {"cell": {"a": 8.012, "b": 9.541, "c": 11.623, "alpha": 104.52, "beta": 98.14, "gamma": 112.2}, "sites": [["Sr", "1a", 0, 0, 0], ["Fe", "2i", 0.464, 0.771, 0.2284], ["C", "2i", 0.1145, 0.4184, 0.8061], ["C", "2i", 0.1994, 0.3191, 0.7668], ["C", "2i", 0.2242, 0.5765, 0.8792], ["C", "2i", 0.2668, 0.9913, 0.2718], ["C", "2i", 0.2781, 0.0188, 0.5389], ["C", "2i", 0.3012, 0.4324, 0.1012], ["C", "2i", 0.2961, 0.6308, 0.5469], ["C", "2i", 0.3053, 0.6243, 0.4273], ["C", "2i", 0.4215, 0.1241, 0.3788], ["C", "2i", 0.4186, 0.6339, 0.9081], ["C", "2i", 0.4237, 0.1382, 0.5008], ["C", "2i", 0.4322, 0.7585, 0.6445], ["C", "2i", 0.4587, 0.1931, 0.0183], ["C", "2i", 0.4936, 0.5271, 0.8666], ["O", "2i", 0.079, 0.2524, 0.4004], ["O", "2i", 0.1362, 0.8558, 0.8403], ["O", "2i", 0.1343, 0.017, 0.2296], ["O", "2i", 0.1437, 0.9038, 0.4608], ["O", "2i", 0.1848, 0.2964, 0.0363], ["O", "2i", 0.2618, 0.5507, 0.1439], ["O", "2i", 0.2843, 0.8633, 0.2269], ["O", "2i", 0.3073, 0.0467, 0.6558], ["O", "2i", 0.3722, 0.1017, 0.0697], ["O", "2i", 0.4534, 0.1481, 0.9038], ["N", "2i", 0.3844, 0.373, 0.7983], ["N", "2i", 0.441, 0.7392, 0.405], ["H", "2i", 0.036, 0.6305, 0.2166], ["H", "2i", 0.0019, 0.2002, 0.4491], ["H", "2i", 0.0736, 0.8115, 0.752], ["H", "2i", 0.1117, 0.1708, 0.3537], ["H", "2i", 0.1184, 0.1939, 0.712], ["H", "2i", 0.1611, 0.6557, 0.9126], ["H", "2i", 0.1837, 0.5353, 0.5616], ["H", "2i", 0.2024, 0.526, 0.3483], ["H", "2i", 0.2565, 0.9414, 0.8484], ["H", "2i", 0.4291, 0.7695, 0.7389]], "relaxed_in": "r²SCAN+rVV10", "starting_structure": "a measured one from the Crystallography Open Database"}, "values": {"filled_shells": null, "shares_of_the_band_edges_percent": null}, "ground_state": {"method": "r²SCAN+rVV10", "program": "our DFT code", "energy_above_hull_meV_per_atom": 186, "magnetic_order": "antiferromagnetic"}, "notes_on_the_results": {"notes": ["A run for this analysis departs from the ground state's: a moment differs by 1.23 μB and the gap between the same k-points is 0.31 eV in place of 1.77. So one of the two isn't converged, or they are in different states. For that reason its figures, which follow, don't count as the crystal's values. Filled states per atom, of the shells that this analysis covers, with their centre, and in brackets their mean energies around the 10% and the 90% mark: Fe 3d, 6.0 electrons at −2.82 eV (−6.08 to −0.03); C 2p, 2.4 electrons at −5.89 eV (−10.17 to −2.10); O 2p, 4.8 electrons at −4.07 eV (−8.08 to −1.62); N 2p, 3.3 electrons at −5.24 eV (−9.04 to −2.42); H 1s, 0.5 electrons at −6.65 eV (−10.02 to −4.02). Energies are from the valence-band top, and states are counted down to −12 eV. A shell may have gaps between its marks, and a little weight in a distant band can pull either one far out.", "A run for this analysis departs from the ground state's: a moment differs by 1.23 μB and the gap between the same k-points is 0.31 eV in place of 1.77. So one of the two isn't converged, or they are in different states. For that reason its figures, which follow, don't count as the crystal's values. States within 0.3 eV of the valence-band top: 60% Fe 3d, 28% O 2p, 5% C 2p, 4% N 2p and 3% in other orbitals. The highest filled state itself is 81% Fe 3d, 12% O 2p and 6% C 2p. States within 0.3 eV of the conduction-band bottom: 49% Fe 3d, 23% O 2p, 15% N 2p, 4% C 2p, 1% H 1s and 8% in other orbitals. The lowest empty state itself is 49% Fe 3d, 23% O 2p, 15% N 2p, 4% C 2p, 1% H 1s and 8% in other orbitals. The analysis covers only Sr 4d, Fe 3d, C 2p, O 2p, N 2p and H 1s, so any other shell, such as the s of Sr and Fe, counts among the other orbitals, however large its part."]}, "run_times": {"this_property": ["Our DFT code, r²SCAN+rVV10 single point with density of states, 4 runs (75 atoms, 280-point k-mesh for the density of states, spin-polarised): from 22 min (36 k-points) to 26 min (60 k-points) on 16 vCPUs (AMD EPYC), summing to 94 min.", "Of these, the runs added for the analysis of the shells (methods run: r²SCAN+rVV10) used 13 vCPU-hours.", "Of these, the runs added for the analysis of the band edges (methods run: r²SCAN+rVV10) used 12 vCPU-hours.", "A calculation may also rest on runs that weren't added for it."]}}